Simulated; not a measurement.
{"formula": "CaZr2TeO8", "space_group": "Cmmm", "property": "band gap", "method": {"name": "HSE06, without phonons or spin–orbit coupling, but for the values that name the coupling", "program": "dft", "known_error": "In our tests on 150 semiconductors to which it gave 1 to 4 eV, HSE06 missed the measured gap by 0.3 eV on average, and was up to about 1 eV too narrow in ionic ones."}, "notes": ["The change that spin–orbit coupling makes to the gap is from HSE06 made self-consistent with it.", "Coordinates of k are in the reciprocal axes of the conventional cell."], "structure": {"cell": {"a": 6.759, "b": 6.889, "c": 6.605}, "sites": [["Ca", "2a", 0, 0, 0], ["Zr", "4l", 0, 0.5, 0.2442], ["Te", "2d", 0, 0, 0.5], ["O", "4i", 0, 0.3204, 0], ["O", "4j", 0, 0.285, 0.5], ["O", "8o", 0.195, 0, 0.2894]], "relaxed_in": "r²SCAN", "starting_structure": "a calculated one from the Alexandria database"}, "values": {"band_gap_eV": 3.94, "gap_type": "indirect", "valence_top_at": "Γ", "conduction_bottom_at": "zone-boundary point k = (0, 1, 0.5)", "least_direct_gap_eV": 4.33, "least_direct_gap_at": "Γ", "band_gap_with_spin_orbit_eV": 3.95, "least_direct_gap_with_spin_orbit_eV": 4.33}, "ground_state": {"method": "r²SCAN", "program": "dft", "energy_above_hull_meV_per_atom": 63, "band_gap_eV": 2.84, "band_gap_with_spin_orbit_eV": 2.85, "magnetic_order": "none"}, "run_times": {"this_property": ["HSE06 single point, 2 runs (12 atoms): 9 s (64 k-points) and 10 s (32 k-points) on 16 vCPUs (AMD EPYC).", "HSE06+SOC single point (12 atoms, 32 k-points): 23 s on 16 vCPUs (AMD EPYC).", "Together these used 11 vCPU-minutes."]}}